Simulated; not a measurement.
{"formula": "TbScO3", "space_group": "Pnma", "property": "relaxed structure and ground state", "method": {"name": "r²SCAN+D3", "program": "our DFT code", "in_general": "The crystal is relaxed with density functional theory in our DFT code, a plane-wave PAW code, using r²SCAN+D3, with spin. That is r²SCAN, a meta-GGA functional, with the D3(BJ) correction for dispersion forces. DFT starts from a learned potential's guess (PET-MAD or PET-OMat) where that lies near the starting structure, and from the starting structure too where the guess goes far. A few collinear magnetic orders are tried wherever a moment survives, and the relaxation keeps the starting symmetry unless such an order lowers it. All this is at 0 K, for perfectly ordered crystals, without zero-point energy, spin–orbit coupling or a Hubbard U. D3 adds an attraction between pairs of atoms, whose strength goes by their elements and their numbers of neighbours. It is used with Becke–Johnson damping and without its three-body term. D4 has one, but its pair terms differ too, since they depend on charges and have other fitted numbers. In the binding between layers, chains or molecules, that difference outweighed the triples in about half of 38 crystals that we compared. For some elements the pairs' strength can change abruptly with the number of neighbours, which put steps of up to 75 meV per atom in the energies of their measured crystals as we scaled the cells. Such steps turned up with Cr, Mn, Fe, Co, Ni, Ge, Mo, Tc, Ru, Pd, In, Sn, W, Re, Tl and Pb, though seldom with some of them.", "caveats": ["Holding 4f in the core leaves false steps in formation energy. Beyond La's own error against measurement, our sesquioxides in plain r²SCAN are bound too weakly by 0.4 eV for each Pr, 0.25 for Nd and 0.1 for Sm, and too strongly by up to 0.1 for Tb to Er and 0.2 for Tm.", "The steps are smaller in alloys. The energy above competing phases mostly cancels these steps. A frozen 4f shell overstates the lanthanides' contraction. In our r²SCAN tests against measured cells, insulators' volumes were typically 2% too large with Pr or Nd and 1 to 2% too small with Dy to Tm, against 0.5% too large with Y, La or Lu.", "Tb's filled 4f level can really lie above the anions' bands, and narrow the gap greatly. Tb₂O₃'s measured optical gap is 3.8 eV (quoted by Gillen et al., arXiv:1208.0503), while in our test HSE06 gave 5.1 with that shell frozen.", "Our PAW files hold the 4f electrons of Tb in the core, as those of a trivalent ion, so its 4f moments and levels are left out unless a method treats that shell by name."]}, "notes": ["Tb is calculated as trivalent, with its 4f electrons held in the core, so their moment and levels are left out. Its PAW file is pslibrary's, regenerated by Quantum ESPRESSO 7.5's atomic code with an added f projector that was set by agreement with VASP.", "Holding 4f in the core leaves false steps in formation energy. Beyond La's own error against measurement, our sesquioxides in plain r²SCAN are bound too weakly by 0.4 eV for each Pr, 0.25 for Nd and 0.1 for Sm, and too strongly by up to 0.1 for Tb to Er and 0.2 for Tm. Gd's and Lu's, with 4f in the valence, are 0.15 and 0.2 too weak on that scale. The steps are smaller in alloys. The energy above competing phases mostly cancels these steps. A frozen 4f shell overstates the lanthanides' contraction. In our r²SCAN tests against measured cells, insulators' volumes were typically 2% too large with Pr or Nd and 1 to 2% too small with Dy to Tm, against 0.5% too large with Y, La or Lu. Tb's filled 4f level can really lie above the anions' bands, and narrow the gap greatly. Tb₂O₃'s measured optical gap is 3.8 eV (quoted by Gillen et al., arXiv:1208.0503), while in our test HSE06 gave 5.1 with that shell frozen."], "values": {"volume_Å3_per_atom": 12.2, "density_g_per_cm3": 6.86, "band_gap_eV": 5.09, "least_direct_gap_eV": 5.09, "magnetic_order_without_4f_moments": "none"}, "structure": {"cell": {"a": 5.714, "b": 7.882, "c": 5.419}, "sites": [["Tb", "4c", 0.0635, 0.25, 0.4804], ["Sc", "4a", 0, 0, 0], ["O", "4c", 0.4467, 0.25, 0.6267], ["O", "8d", 0.1942, 0.566, 0.6913]], "relaxed_in": "r²SCAN+D3", "starting_structure": "a measured one from the Crystallography Open Database", "before_relaxation": {"space_group": "Pnma", "cell": {"a": 5.729, "b": 7.917, "c": 5.465}, "sites": [["Tb", "4c", 0.0595, 0.25, 0.4836], ["Sc", "4a", 0, 0, 0], ["O", "4c", 0.4449, 0.25, 0.6202], ["O", "8d", 0.2007, 0.5564, 0.6918]]}}, "measured": ["Measured at an unlisted temperature: a = 5.729 Å, b = 7.917 Å and c = 5.465 Å (Liferovich and Mitchell, Journal of Solid State Chemistry 177, 2188, 2004; COD 1534045). The relaxed volume is 1.5% smaller. In the measured cell, the relaxed fractional coordinates put every atom within 0.09 Å of its measured place."], "notes_on_the_results": {"notes": ["Relaxed TbScO₃: space group Pnma, 20 atoms in the primitive cell, 12.20 Å³ per atom, 6.86 g/cm³", "Neighbours: Tb has 8 O at 2.23 to 2.84 Å [1 more O at 3.36 Å]. Sc has 6 O (2 at 2.07, 2 at 2.10 and 2 at 2.11 Å) [ScO₆ octahedron]. O1 has 2 Sc at 2.11 Å and 2 Tb at 2.23 and 2.33 Å. O2 has 2 Sc at 2.07 and 2.10 Å and 3 Tb (1 at 2.27, 1 at 2.54 and 1 at 2.84 Å). The shortest Tb–Sc distance is 3.18 Å, Tb–Tb 3.79 Å and Sc–Sc 3.94 Å.", "Formation energy: −3.919 eV per atom, from hcp Tb (space group P6_3/mmc; taken without spin, though weak 5d moments would lower it by about 20 meV per atom), hcp Sc (space group P6_3/mmc, ferromagnetic in r²SCAN+D3, unlike the real metal; the moments lower it by about 40 meV per atom) and O₂ molecules.", "Magnetism: no moments survive from a start with parallel spins. Tb's 4f moment is left out, since its 4f electrons are held in the core.", "Band gap (r²SCAN+D3): 5.09 eV, direct, at Γ."]}, "run_times": {"this_calculation": ["Our DFT code, r²SCAN+D3 single point, 2 runs (20 atoms): 10 s (36 k-points, spin-polarised) and 16 s (180 k-points) on 4 vCPUs (AMD EPYC).", "Our DFT code, r²SCAN+D3 relaxation (20 atoms, 36 k-points, 5 steps): 12 s on 4 vCPUs (AMD EPYC).", "Our DFT code, r²SCAN+D3 single point with band energies (20 atoms, 36 k-points, bands at 70 k-points): 6 s on 16 vCPUs (AMD EPYC).", "Our DFT code, r²SCAN+D3 single point with band energies (20 atoms, 36 k-points, bands at 4 k-points): 7 s on 4 vCPUs (AMD EPYC).", "s-dftd3, D3 dispersion energies at several volumes (20 atoms): 1 s on 4 vCPUs (AMD EPYC).", "Together these used 4.7 vCPU-minutes."]}}